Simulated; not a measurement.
{"formula": "BaCu2Au9", "space_group": "I4_1/amd", "property": "optical response and colour of a metal", "method": {"name": "r²SCAN", "program": "dft", "known_error": "In our tests on 21 metals, its reflectance near 633 nm missed the measured one by 4 percentage points in the median, but by 19 to 28 in copper, TiN and AuAl₂, and in an earlier test by 38 in VN."}, "notes": ["The spectrum is that of independent particles, without local fields or spin–orbit coupling. The free electrons' damping isn't calculated, but taken as 0.1 eV. The transitions between bands are smeared by 0.1 eV, and their lifetimes, which would smooth peaks and dips, are left out.", "A reflectance is a flat surface's at normal incidence, and the colour is that of its mirror reflection in daylight. They and ε are means over polarisations. The film is free-standing and has that mean ε, and the sunlight is AM1.5G. The sphere is far smaller than the wavelength, and a value for a range is a mean over photon energy.", "r²SCAN puts the filled d bands of Au too high, so any transitions from them begin too low, in a true metal by some tenths of an eV.", "The lowest plasmon is taken as the first energy at which ε₁ rises through zero with an ε₂ under 2, or under 5 if that zero is sharp."], "values": {"unscreened_plasma_energy_of_free_electrons_eV": 4.39, "least_unscreened_plasma_energy_over_polarisations_eV": 4.13, "polarisation_of_plasmon_and_onset": "along c", "lowest_plasmon_eV": null, "interband_onset_eV": null, "reflectance_percent": {"450 nm": 46, "550 nm": 58, "633 nm": 71, "650 nm": 74}, "permittivity_at_633_nm": {"ε1": -10, "ε2": 8.5}, "interband_ε2": {"0.5 eV": 128, "0.75 eV": 84, "1 eV": 41, "1.25 eV": 24, "1.5 eV": 17, "2 eV": 8.1, "3 eV": 7.9, "5 eV": 4.5}, "plasmonic_quality_−ε1/ε2_at_633_nm": 1.2, "colour_CIELAB": {"L*": 81, "a*": 5, "b*": 13, "C*": 14}, "sunlight_absorbed_by_an_opaque_piece_percent": 29, "daylight_through_a_10_nm_film_percent": 42, "width_of_hyperbolic_range_eV": 0.0, "absorption_of_a_small_sphere_in_water_um2_per_um3": {"400 to 700 nm": 28, "700 to 1350 nm": 3.1}, "mean_interband_ε2_from_800_to_2500_nm": 53}, "structure": {"origin_choice": 2, "cell": {"a": 11.209, "c": 7.225}, "sites": [["Ba", "4a", 0, 0.75, 0.125], ["Cu", "8d", 0, 0, 0.5], ["Au", "4b", 0, 0.25, 0.375], ["Au", "32i", 0.121, 0.0465, 0.1892]], "relaxed_in": "r²SCAN", "starting_structure": "a calculated one from the Alexandria database"}, "ground_state": {"method": "r²SCAN", "program": "dft", "energy_above_hull_meV_per_atom": 15, "magnetic_order": "none"}, "notes_on_the_results": {"notes": ["The free electrons' plasma energy is 4.39 eV (4.1 across c and 4.9 along c). The plasmon is given for light polarised along c, where the crystal conducts best. That polarisation's ε₁ first rises through zero at 6.33 eV, but with an ε₂ of 3.2 that is too damped to count as a plasmon. With such a loss a zero counts only if its width is under a fifth of its energy, and this one's width is 6.11 eV. That polarisation has no plasmon up to 22 eV.", "For light polarised along c, the ε₂ of the transitions between bands is already over 1 at 0.3 eV, the lowest energy that is looked at, so no onset is given.", "At 633 nm, depending on the polarisation, it reflects 70% across c and 73% along c, a contrast of 3 points.", "The absorption of a small sphere of it in water has no strong, clear peak between 0.5 and 5 eV, but rises to 94 μm² per μm³ by 5 eV. The sphere's plasmon needs ε₁ near −3.5 and a small ε₂.", "From 6.11 eV to 6.32 eV, ε₁ is negative for one polarisation and positive for another. But to count as hyperbolic it has to be larger in size than ε₂ in both, and no such range is 0.05 eV wide. Within that stretch it comes nearest at 6.18 eV, where ε is 0.10 + 3.3i across c and −0.11 + 3.3i along c."]}, "run_times": {"this_property": ["r²SCAN single point with independent-particle optics (24 atoms, 160 k-points, 80-point k-mesh for the optics, 363 bands, k·p interpolation between the k-points): 2.3 min on 16 vCPUs (Intel Xeon)."]}}